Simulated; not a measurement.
{"formula": "Ca2FeAlO5", "space_group": "Pnma", "property": "altermagnetism and spin splitting", "method": {"name": "r²SCAN+U (U = 2.5 eV on Fe)", "program": "dft", "known_error": "Its classing of a given order agreed with a second analysis for all 137 antiferromagnets in our tests, and r²SCAN overstated the largest splitting by 40% in the one metal that we set against photoemission (Yang et al., arXiv:2405.12575)."}, "notes": ["These values belong to the calculated collinear order, which may well not be the real one, and another order would have others.", "The remaining notes are on the crystal's structure and ground state.", "In our tests on oxides, the gap in r²SCAN with a U missed measured ones by 0.5 eV on average, and was about as often too wide as too narrow.", "r²SCAN+U can choose the wrong magnetic order, or give one to a crystal that really has none."], "caution": "Some of these results are doubtful; see the notes after them.", "values": {"is_altermagnet": true, "largest_spin_moment_within_a_sphere_μB": 3.71, "wave_type": "d", "mean_splitting_in_the_top_1_eV_of_filled_states_eV": 0.015, "mean_splitting_in_the_bottom_1_eV_of_empty_states_eV": 0.005, "largest_splitting_in_those_filled_states_eV": 0.083, "is_clearly_below_other_sorts_of_order": false, "best_other_order_less_best_altermagnet_meV_per_magnetic_atom": 0.3}, "structure": {"cell": {"a": 5.231, "b": 14.987, "c": 5.344}, "sites": [["Ca", "8d", 0.0065, 0.1047, 0.4811], ["Fe", "4c", 0.057, 0.25, 0.937], ["Al", "4a", 0, 0, 0], ["O", "4c", 0.42, 0.25, 0.8937], ["O", "8d", 0.0109, 0.6347, 0.9512], ["O", "8d", 0.2496, 0.5089, 0.2505]], "relaxed_in": "r²SCAN+U (U = 2.5 eV on Fe)", "starting_structure": "a calculated one from the Materials Project"}, "ground_state": {"method": "r²SCAN+U", "program": "dft", "energy_above_hull_meV_per_atom": 12, "magnetic_order": "antiferromagnetic"}, "notes_on_the_results": {"notes": ["In the calculated order, spins are opposed in all of the Fe–Fe pairs at 3.29 Å and in all at 4.25 Å. The real crystal's pattern can be another.", "It is an altermagnet, of d-wave type. No translation or inversion takes one spin's atoms to the other's, but a twofold screw rotation does. So the two spins' bands are split, with a sign that changes across two surfaces through Γ. Of the orders that were searched, the best that isn't an altermagnet lies within 0.5 meV per Fe of it, which is too close to rank. That compares the best order of each sort on the structure and k-points of the search's rougher runs, and so leaves out what each gains by relaxing. The two oppose about the same shares of the near pairs of spins, so a list of orders by those shares may show them as one. An order that alternates from cell to cell is no altermagnet. For each of the 7 distinct ways to double the cell, the one that is most like this order was also run, with no atom moved from this order's own relaxed structure. The lowest of those, which alternates across the (010) planes, lies within 0.5 meV per Fe of it, which is too close to rank. The energy that is given for the best other order counts the lowest of the doubled cells too.", "The splittings leave out spin–orbit coupling, and are between each band and the same band of the other spin at its k-point. A mean splitting is over a mesh of 251 k-points that is skewed to keep off the planes where symmetry allows no splitting. The largest splitting found in the top 1 eV of the filled states is 0.083 eV, between −1.07 and −0.99 eV from the valence top, at a point near k = (0.18, 0.28, 0.33). Bands are paired in order of energy, which understates a splitting where they cross. Here k is in the reciprocal axes of the conventional cell.", "The remaining notes are on the crystal's structure and ground state.", "The crystal lies 12 meV per atom above another structure of this formula, one from the Materials Project in space group Ima2."]}, "run_times": {"this_property": ["r²SCAN+U single point with band energies (36 atoms, 100 k-points, bands at 125 k-points, spin-polarised): 3.3 min on 16 vCPUs (Intel Xeon).", "r²SCAN+U single point, 8 runs (spin-polarised): from 29 s to 2.6 min (both of those: 72 atoms, 32 k-points) on 16 vCPUs, summing to 12 min.", "Together these used 4.0 vCPU-hours."]}}